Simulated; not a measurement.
{"formula": "Li2IrO3", "space_group": "C2/m", "property": "the optical frequencies, with the atoms that move in each", "method": {"name": "lattice dynamics at Γ, starting from the crystal as relaxed in PBE0", "program": "Our DFT code for the ground state", "in_general": "The harmonic frequencies at the zone centre of the primitive cell are calculated in the ground state's own method and magnetic order, for a metal or an insulator. They leave out the longitudinal shift, anharmonicity and the rest of the zone, so they can't show that a crystal is stable. Against 15 or more crystals' measurements, r²SCAN's and HSE06's highest frequency was typically 2 or 3% off, more if soft. Our DFT code gives the force constants, or VASP the forces on displaced atoms, from which our own scripts take them. The scripts impose the crystal's symmetry and the acoustic sum rule, and find the modes."}, "structure": {"cell": {"a": 5.177, "b": 8.805, "c": 5.113, "beta": 110.24}, "sites": [["Li", "2a", 0, 0, 0], ["Li", "2d", 0, 0.5, 0.5], ["Li", "4g", 0, 0.341, 0], ["Ir", "4h", 0, 0.1664, 0.5], ["O", "4i", 0.2363, 0, 0.7374], ["O", "8j", 0.2489, 0.1739, 0.2706]], "relaxed_in": "PBE0", "starting_structure": "a calculated one from the Open Quantum Materials Database"}, "values": {"lowest_optical_vibration_at_Γ_in_cm⁻¹": null, "highest_vibration_at_Γ_without_the_longitudinal_shift_in_cm⁻¹": null}, "notes_on_the_results": {"notes": ["Optical vibrations: no result. Its electrons found their state only from a start with a U, so the response's own runs could settle in another."]}}